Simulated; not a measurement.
{"formula": "Cu2CdSiSe2S2", "space_group": "Fmm2", "property": "quasiparticle band gap", "method": {"name": "G₀W₀ from r²SCAN with the DFT code's correction for the incomplete basis, without phonons or spin–orbit coupling, but for the values that name the coupling", "program": "The DFT code, with the basis correction from", "known_error": "In our tests on 40 compounds of Cu, G₀W₀ from r²SCAN with the basis correction and the self-energy's diagonal alone missed 26 measured band gaps by 0.3 eV on average (by 14% in the median) and by 0.8 at worst, and was too wide in 6 and too narrow in 20. It lay from 0.19 eV below to 0.78 eV above the 14 measured optical gaps, which excitons can lower, and differed from them by 7% in the median. Spin–orbit coupling was included in those tests."}, "notes": ["For the gap with spin–orbit coupling, each band edge is moved as the coupling moves it in r²SCAN."], "values": {"band_gap_eV": 1.92, "gap_type": "direct", "valence_top_at": "Γ", "conduction_bottom_at": "Γ", "least_direct_gap_eV": 1.92, "numerical_error_eV": 0.25, "quasiparticle_weight_at_valence_top": 0.72, "quasiparticle_weight_at_conduction_bottom": 0.79, "gap_between_the_same_states_in_r²SCAN_eV": 1.11, "gap_between_the_same_states_with_bare_exchange_eV": 9.6, "band_gap_with_spin_orbit_eV": 1.91, "least_direct_gap_with_spin_orbit_eV": 1.91}, "structure": {"cell": {"a": 7.89, "b": 7.926, "c": 10.578}, "sites": [["Cu", "8b", 0.25, 0.25, 0], ["Cd", "4a", 0, 0, 0.2286], ["Si", "4a", 0, 0, 0.7305], ["Se", "8c", 0, 0.2241, 0.8669], ["S", "8d", 0.2169, 0, 0.6061]], "relaxed_in": "r²SCAN", "starting_structure": "a calculated one from the Open Quantum Materials Database"}, "ground_state": {"method": "r²SCAN", "program": "dft", "energy_above_hull_meV_per_atom": 15, "band_gap_eV": 1.1, "magnetic_order": "none"}, "notes_on_the_results": {"notes": ["On 96 k-points, with the screening and the empty bands cut off at 100 eV, G₀W₀'s gap is an unconverged 1.53 eV between the final edge states. Extrapolating the mesh, from 32 and 96 points, changes that by +0.02 eV. The DFT code's own correction for the incomplete basis, taken from two further runs on that finer mesh, one without it and one with it and with the program's own choice of bands and screening cutoff, changes it by +0.37 eV. The numerical error is about ±0.25 eV, mostly from the basis. The basis's share of that error isn't measured for this crystal, but is taken as 40% of the correction, and at least 0.25 eV.", "The compact d levels of Cu converge very slowly with the basis in GW, so where they form a band edge, the gap rests on the DFT code's correction for that basis, and may be off by a few tenths of an eV.", "Spin–orbit coupling changes r²SCAN's gap by under 0.02 eV.", "As is usual, this G₀W₀ takes only the self-energy's diagonal, and linearises the quasiparticle equation. The weights Z are from the runs without the basis correction.", "The DFT code gives the quasiparticle levels and their correction for the basis, and our own scripts extrapolate them in k-points and interpolate them onto a denser mesh of k-points."]}, "run_times": {"this_property": ["G₀W₀@r²SCAN quasiparticle energies with their ground state (8 atoms, 32 k-points, 429 bands, 100 eV screening cutoff): 40 s on 4 vCPUs (AMD EPYC).", "G₀W₀@r²SCAN quasiparticle energies with their ground state (8 atoms, 96 k-points, 429 bands, 100 eV screening cutoff): 40 s on 16 vCPUs (AMD EPYC).", "r²SCAN single point with band energies (8 atoms, 4×4×4 k-mesh, bands at 25 k-points): 13 s on 4 vCPUs (AMD EPYC).", "G₀W₀@r²SCAN quasiparticle energies without the basis correction, with their ground state (8 atoms, 96 k-points, 429 bands, 100 eV screening cutoff): 7.1 min on 4 vCPUs (Intel Xeon).", "G₀W₀@r²SCAN quasiparticle energies with the basis correction, with their ground state (8 atoms, 96 k-points, 279 bands, 100 eV screening cutoff): 6.4 min on 4 vCPUs (Intel Xeon).", "r²SCAN+SOC single point with band energies (8 atoms, 4×4×4 k-mesh, with a search for the band edges over many further k-points): 12 s on 16 vCPUs (AMD EPYC).", "Together these used 72 vCPU-minutes."]}}